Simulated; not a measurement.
{"formula": "NbIr", "space_group": "Pmma", "property": "surface energy and work function", "of": {"face": "(1 0 1)", "termination": "Ir, with Nb at 0.52 Å beneath it as cut"}, "method": {"name": "r²SCAN on a slab", "program": "dft", "known_error": "In our r²SCAN tests, work functions were 0.2 eV too low on average and up to 0.7 (37 faces of 16 crystals), and five elements' mean surface energies within 21% of measurement; compounds' are untested."}, "notes": ["The surface stress is rough: in our test on one face of a metal, it went from 0.8 to 1.9 N/m with the mesh and the thickness.", "The cut breaks 38.4 Nb–Ir (2.77 to 2.82 Å), 7.2 Ir–Ir (2.82 to 2.90 Å) and 2.4 Nb–Nb (2.86 Å) bonds per nm², for the two new faces together.", "The slab is bare and stoichiometric. A learned potential (PET-OMat) chose its cut and starting positions, from which r²SCAN relaxed it. A reconstruction may have been missed, and no other thickness was tried.", "The values leave out spin–orbit coupling.", "The remaining notes are on the crystal's structure and ground state.", "A real form can lie above another if it is made at high pressure or temperature. DFT can also misrank two forms, as r²SCAN puts rutile above anatase, and hcp Co above bcc."], "values": {"surface_energy_J_per_m2": 2.74, "work_function_eV": 4.61, "tensile_surface_stress_averaged_over_directions_N_per_m": 2.1, "outer_atoms_move_out_from_slab_middle_A": {"Ir": -0.2}}, "structure": {"cell": {"a": 13.749, "b": 2.858, "c": 4.844}, "sites": [["Nb", "2e", 0.25, 0, 0.0463], ["Nb", "4i", 0.085, 0, 0.6704], ["Ir", "2f", 0.25, 0.5, 0.5363], ["Ir", "4j", 0.0825, 0.5, 0.1733]], "relaxed_in": "r²SCAN", "starting_structure": "a calculated one from the Materials Project", "slab": {"atoms": 36, "thickness_A": 13.7, "surface_cell": {"a": 2.86, "b": 14.58, "gamma": 90.0}}}, "ground_state": {"method": "r²SCAN", "program": "dft", "energy_above_hull_meV_per_atom": 8, "magnetic_order": "none"}, "notes_on_the_results": {"notes": ["The remaining notes are on the crystal's structure and ground state.", "The crystal lies 8 meV per atom above another structure of this formula, in space group Cmcm."]}, "run_times": {"this_property": ["The learned potential PET-OMat, first guess at the structure, which DFT may not use (12 atoms): 7 s on 4 vCPUs (AMD EPYC).", "The learned potential PET-OMat, screening and relaxations of candidate slabs, 3 runs (at most 112 atoms): from 43 s (1 face) to 2.8 min (14 faces) on 16 vCPUs (Intel Xeon), summing to 4.2 min.", "r²SCAN relaxation in a fixed cell, 4 runs (cell with vacuum): from 16 s (12 atoms, 104 k-points, 7 steps) to 62 s (36 atoms, 39 k-points, 7 steps) on 16 vCPUs (AMD EPYC), summing to 2.7 min.", "r²SCAN single point, 7 runs: from 14 s (12 atoms, 228 k-points, cell with vacuum) to 78 s (36 atoms, 76 k-points, cell with vacuum) on 16 vCPUs (AMD EPYC), summing to 4.1 min.", "Together these used 3.0 vCPU-hours.", "These runs were for 4 cuts of its faces together."]}}